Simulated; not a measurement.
{"formula": "YCrO4F", "space_group": "C2/m", "property": "band gap", "method": {"name": "HSE06, without phonons or spin–orbit coupling, but for the values that name the coupling", "program": "dft", "known_error": "We have no test on chromates, and in our tests on 35 oxides of other early transition metals with wide gaps, HSE06 lay 1.0 eV above the measured edge of absorption on average."}, "notes": ["The chromate ion also absorbs light below this gap, by an excitation within the ion, so the gap is no edge of absorption.", "HSE06's band edges were sought on its k-mesh, at points where the ground state's bands lie at or near their edges, and where its own levels pointed to a narrower gap. So a place that symmetry doesn't fix is usually taken from those bands, and is only rough.", "Coordinates of k are in the reciprocal axes of the conventional cell."], "values": {"band_gap_eV": 3.78, "gap_type": "indirect", "valence_top_at": "Γ", "conduction_bottom_at": "zone-boundary point k = (0, 0, 0.5)", "least_direct_gap_eV": 3.97, "least_direct_gap_at": "near k = (0, 0, 0.3)", "band_gap_with_spin_orbit_eV": 3.78}, "structure": {"cell": {"a": 9.204, "b": 7.156, "c": 6.625, "beta": 106.63}, "sites": [["Y", "4i", 0.2046, 0, 0.1053], ["Cr", "4i", 0.3499, 0, 0.7225], ["O", "4i", 0.2594, 0, 0.476], ["O", "4i", 0.4697, 0, 0.2462], ["O", "8j", 0.1983, 0.3185, 0.153], ["F", "4i", 0.0143, 0, 0.8197]], "relaxed_in": "r²SCAN", "starting_structure": "a calculated one from the Alexandria database"}, "ground_state": {"method": "r²SCAN", "program": "dft", "energy_above_hull_meV_per_atom": 4, "band_gap_eV": 2.66, "magnetic_order": "none"}, "notes_on_the_results": {"notes": ["Spin–orbit coupling doesn't change the gap in r²SCAN on this structure, and so is taken not to change HSE06's."]}, "run_times": {"this_property": ["HSE06 single point with band energies (14 atoms, 48 k-points, bands at 5 k-points): 24 s on 16 vCPUs (AMD EPYC).", "r²SCAN+SOC single point with band energies (14 atoms, 48 k-points, with a search for the band edges over many further k-points): 14 s on 16 vCPUs (AMD EPYC).", "Together these used 10 vCPU-minutes.", "Of these, the runs added for a study of the band edges with spin–orbit coupling (methods run: r²SCAN+SOC) used 3.7 vCPU-minutes.", "A calculation may also rest on runs that weren't added for it."]}}